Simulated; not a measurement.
{"formula": "CuNiCo4S8", "space_group": "F-43m", "property": "band gap", "method": {"name": "HSE06, without phonons or spin–orbit coupling", "program": "dft", "known_error": "In our tests HSE06 left no gap in two magnets that are measured to have one of about 1 eV or more."}, "notes": ["The calculation keeps the crystal's symmetry, so it could miss a gap that needs orbitals or charges to order, or atoms to pair.", "The remaining notes are on the crystal's structure and ground state.", "Without a U, r²SCAN can turn an insulating sulfide or selenide with moments into a metal, as r²SCAN did GaV₄S₈ in our tests, though most such metals had no gap in HSE06 either."], "caution": "The crystal's structure or ground state is in some doubt; see the notes after the results.", "structure": {"cell": {"a": 9.388}, "sites": [["Cu", "4a", 0, 0, 0], ["Ni", "4c", 0.25, 0.25, 0.25], ["Co", "16e", 0.6257, 0.6257, 0.6257], ["S", "16e", 0.3849, 0.3849, 0.3849], ["S", "16e", 0.8629, 0.8629, 0.8629]], "relaxed_in": "r²SCAN", "starting_structure": "a calculated one from the Materials Project"}, "values": {"band_gap_eV": 0.0, "sizes_of_the_largest_moments_within_atomic_spheres_μB": {"Ni": 1.38}}, "ground_state": {"method": "r²SCAN", "program": "dft", "energy_above_hull_meV_per_atom": 2, "band_gap_eV": 0.0, "magnetic_order": "antiferromagnetic"}, "notes_on_the_results": {"notes": ["The remaining notes are on the crystal's structure and ground state.", "Only some starts reach its moments, and DFT often gives such a metal moments that the real one lacks, so this one's may not be real."]}, "run_times": {"this_property": ["HSE06 single point with band energies (28 atoms, 32 k-points, bands at 4 k-points, spin-polarised): 1.7 min on 32 vCPUs (AMD EPYC).", "PBEsol+U single point, 2 runs (28 atoms, 16 k-points, spin-polarised): 18 to 23 s each on 4 vCPUs (AMD EPYC).", "PBEsol+U search for the lowest filling of the orbitals (28 atoms, 16 k-points, spin-polarised, light settings): 7.2 min on 4 vCPUs (AMD EPYC).", "HSE06 single point with band energies (28 atoms, 32 k-points, bands at 4 k-points, spin-polarised): 41 min on 32 vCPUs (AMD EPYC).", "Together these used 23 vCPU-hours."]}}